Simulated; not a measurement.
{"formula": "PtP2S6", "space_group": "C2", "property": "Raman spectrum", "method": {"name": "harmonic modes at Γ, from force constants by displacements in r²SCAN+rVV10, and Born charges and Raman tensors by perturbation theory in r²SCAN, with Placzek's formula for a powder's areas at 532 nm and 300 K, off resonance", "program": "The DFT code, with our own scripts for the modes, their symmetries and their areas", "known_error": "In our tests on 40 insulators, half of 110 measured Raman lines were met within 1.4%, and nine in ten within 7%; the line of largest area was the one that is measured strongest in 8 of 10 crystals (whose spectra we took from memory), and no efficiency was set against a measured one."}, "notes": ["Strongest means of largest area. Widths aren't calculated, and a narrow line may stand taller.", "Only a few kinds of bond are examined in naming a mode's motion, so it may also stretch others.", "Stability away from Γ wasn't calculated.", "The values leave out spin–orbit coupling.", "The remaining notes are on the crystal's structure and ground state.", "The gap in r²SCAN+rVV10 is typically 20 to 30% too narrow, by our tests."], "caution": "Some of these results are doubtful; see the notes after them.", "structure": {"cell": {"a": 5.784, "b": 10.016, "c": 6.705, "beta": 106.22}, "sites": [["Pt", "2a", 0, 0, 0], ["P", "4c", 0.0548, 0.6667, 0.1679], ["S", "4c", 0.2378, 0.8411, 0.2447], ["S", "4c", 0.2372, 0.1596, 0.2427], ["S", "4c", 0.2398, -0.0002, 0.7568]], "relaxed_in": "r²SCAN+rVV10", "starting_structure": "a calculated one from the Alexandria database"}, "values": {"lines_allowed_by_symmetry": 24, "strongest_line_cm-1": 313, "strongest_line_percent_of_area": 27, "strongest_line_efficiency_1e-9_per_cm_per_sr": 9000, "total_efficiency_1e-9_per_cm_per_sr": 33000, "lines": [{"frequency_cm-1": 107, "symmetry": "B", "area_percent_of_strongest": "<1", "kinetic_energy_and_motion": "S 94%"}, {"frequency_cm-1": 111, "symmetry": "A", "area_percent_of_strongest": "<1", "kinetic_energy_and_motion": "S 94%"}, {"frequency_cm-1": 144, "symmetry": "B", "area_percent_of_strongest": "<1", "kinetic_energy_and_motion": "S 66%, Pt 28%"}, {"frequency_cm-1": 156, "symmetry": "B", "area_percent_of_strongest": 5, "kinetic_energy_and_motion": "S 91%"}, {"frequency_cm-1": 160, "symmetry": "A", "area_percent_of_strongest": 7, "kinetic_energy_and_motion": "S 92%"}, {"frequency_cm-1": 176, "symmetry": "B", "area_percent_of_strongest": "<1", "kinetic_energy_and_motion": "P 47%, S 41%"}, {"frequency_cm-1": 177, "symmetry": "A", "area_percent_of_strongest": 30, "kinetic_energy_and_motion": "S 100%"}, {"frequency_cm-1": 192, "symmetry": "B", "area_percent_of_strongest": 7, "kinetic_energy_and_motion": "Pt 46%, S 33%, P 22%"}, {"frequency_cm-1": 193, "symmetry": "A", "area_percent_of_strongest": 8, "kinetic_energy_and_motion": "Pt 45%, S 33%, P 22%"}, {"frequency_cm-1": 222, "symmetry": "B", "area_percent_of_strongest": 35, "kinetic_energy_and_motion": "S 72%, P 28%"}, {"frequency_cm-1": 223, "symmetry": "A", "area_percent_of_strongest": 35, "kinetic_energy_and_motion": "S 73%, P 27%"}, {"frequency_cm-1": 297, "symmetry": "A", "area_percent_of_strongest": 4, "kinetic_energy_and_motion": "S 90%"}, {"frequency_cm-1": 297, "symmetry": "B", "area_percent_of_strongest": 4, "kinetic_energy_and_motion": "S 90%"}, {"frequency_cm-1": 311, "symmetry": "B", "area_percent_of_strongest": 18, "kinetic_energy_and_motion": "S 93%"}, {"frequency_cm-1": 312, "symmetry": "A", "area_percent_of_strongest": 36, "kinetic_energy_and_motion": "S 93%"}, {"frequency_cm-1": 313, "symmetry": "A", "area_percent_of_strongest": 100, "kinetic_energy_and_motion": "S 96%"}, {"frequency_cm-1": 320, "symmetry": "B", "area_percent_of_strongest": "<1", "kinetic_energy_and_motion": "S 77%"}, {"frequency_cm-1": 382, "symmetry": "A", "area_percent_of_strongest": 2, "kinetic_energy_and_motion": "S 89%"}, {"frequency_cm-1": 439, "symmetry": "B", "area_percent_of_strongest": "<1", "kinetic_energy_and_motion": "S 75%, P 25%; stretches P–S"}, {"frequency_cm-1": 558, "symmetry": "A", "area_percent_of_strongest": 6, "kinetic_energy_and_motion": "P 60%, S 40%; stretches P–S"}, {"frequency_cm-1": 560, "symmetry": "B", "area_percent_of_strongest": 8, "kinetic_energy_and_motion": "P 60%, S 40%; stretches P–S"}, {"frequency_cm-1": 583, "symmetry": "A", "area_percent_of_strongest": 6, "kinetic_energy_and_motion": "P 84%, S 16%; stretches P–P"}, {"frequency_cm-1": 584, "symmetry": "B", "area_percent_of_strongest": 27, "kinetic_energy_and_motion": "P 58%, S 42%; stretches P–S"}, {"frequency_cm-1": 590, "symmetry": "A", "area_percent_of_strongest": 28, "kinetic_energy_and_motion": "P 58%, S 42%; stretches P–S"}], "optical_modes_by_where_symmetry_allows_them": {"Raman and infrared": "12A + 12B"}, "mean_electronic_permittivity": 8.42}, "ground_state": {"method": "r²SCAN+rVV10", "program": "dft", "energy_above_hull_meV_per_atom": 8, "magnetic_order": "none"}, "notes_on_the_results": {"notes": ["A spectrum might not resolve the strongest and the line at 311.8 cm⁻¹. As one line, they would have an efficiency of 12222 × 10⁻⁹ per cm and steradian, but only vibrations that symmetry makes equal count as one line here.", "In the vibration at 313 cm⁻¹, with the largest move of an atom taken as 0.1 Å, the first-order changes of length include +0.07 Å for P–P (2.16 Å long) and +0.07 to +0.09 Å for Pt–S (2.42 Å long).", "For the three strongest lines, the sites with at least 15% of the kinetic energy are: S2 (42%), S1 (29%) and S3 (24%) in the A line at 313 cm⁻¹; S3 (63%) and S2 (21%) in the A line at 312 cm⁻¹; S1 (30%), S3 (29%) and P (28%) in the B line at 222 cm⁻¹. An element's sites are numbered in the structure's order.", "With a least direct gap of only 1.45 eV in r²SCAN+rVV10, the Raman strengths are rough, and in our test a gap of 1.2 eV gave ZnO the wrong strongest line. They grow fast as a gap narrows, so any error in the gap shows in them, and a laser of 2.33 eV that is near the real gap, or above it, gives other strengths, by resonance.", "Polar modes are given at their transverse frequencies, with only the Raman area that is scattered within about 15 cm⁻¹ of those. Their longitudinal and oblique waves scatter at other frequencies, up to 601 cm⁻¹, and are left out of the lines, the total and the shares."]}, "run_times": {"this_property": ["r²SCAN+rVV10 finite-difference Γ-point phonons with their ground state (9 atoms, 108 k-points): 83 s on 16 vCPUs (AMD EPYC).", "r²SCAN DFPT permittivity and Born charges with their ground state (9 atoms, 108 k-points, further k-points of its own for the field's response): 27 s on 16 vCPUs (AMD EPYC).", "r²SCAN DFPT Raman tensors and χ⁽²⁾ with their ground state (9 atoms, 4×4×4 k-mesh, 180-point k-mesh for the density and further k-points of its own for the field's response): 1.9 min on 16 vCPUs (AMD EPYC).", "Together these used 59 vCPU-minutes."]}}